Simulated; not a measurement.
{"formula": "Cs2GaH3P4O14", "space_group": "P2_1/c", "property": "spin–orbit splittings at the band edges", "method": {"name": "r²SCAN with spin–orbit coupling", "program": "dft", "known_error": "In our tests on 11 semiconductors with no atom heavier than tellurium, r²SCAN's split-off energies were typically 5% under the measured ones (in Carrier and Wei, arXiv:cond-mat/0403409), while its gaps are usually too narrow, and its spin splittings have had only one test against measurement (Sakano et al., arXiv:1205.3005)."}, "notes": ["The bands, and so the gap, were made self-consistent with spin–orbit coupling, with no atom moved.", "The crystal has an inversion, which with time reversal keeps every level twofold, so no band's spins are split.", "The remaining notes are on the crystal's structure and ground state.", "The gap in r²SCAN is typically 20 to 30% too narrow, by our tests."], "structure": {"cell": {"a": 5.089, "b": 7.976, "c": 17.003, "beta": 100.11}, "sites": [["Cs", "4e", 0.0214, 0.0936, 0.6356], ["Ga", "2a", 0, 0, 0], ["H", "2d", 0.5, 0, 0.5], ["H", "4e", 0.3443, 0.6869, 0.2321], ["P", "4e", 0.3364, 0.5671, 0.6746], ["P", "4e", 0.4683, 0.2241, 0.958], ["O", "4e", 0.1254, 0.0213, 0.1159], ["O", "4e", 0.2085, 0.7273, 0.7064], ["O", "4e", 0.2, 0.2055, 0.9841], ["O", "4e", 0.3032, 0.6409, 0.4864], ["O", "4e", 0.4382, 0.1395, 0.8714], ["O", "4e", 0.4726, 0.0374, 0.2424], ["O", "4e", 0.474, 0.5899, 0.0545]], "relaxed_in": "r²SCAN", "starting_structure": "a measured one from the Crystallography Open Database"}, "values": {"r²SCAN_gap_without_the_coupling_eV": 5.93, "r²SCAN_gap_with_the_coupling_eV": 5.93, "valence_top_at": "Γ", "conduction_bottom_at": "Γ", "valence_spin_splitting_meV": 0, "valence_spin_splitting_coefficient_α_eV_Å": 0, "conduction_spin_splitting_meV": 0, "conduction_spin_splitting_coefficient_α_eV_Å": 0}, "ground_state": {"method": "r²SCAN", "program": "dft", "energy_above_hull_meV_per_atom": 0, "magnetic_order": "none"}, "notes_on_the_results": {"notes": ["Without the coupling, neither edge is a threefold level that lies clear of the other bands, so no split-off energy is given."]}, "run_times": {"this_property": ["r²SCAN+SOC single point with band energies (48 atoms, 16 k-points, with a search for the band edges over many further k-points): 36 s on 16 vCPUs (AMD EPYC)."]}}